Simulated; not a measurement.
{"subject": "A step of wet etching: the Si–N bond of Si(NH₂)₂(OH)–NHSiH₃, attacked in water by H₃PO₄, with 3 further water molecules", "context": "The cluster is a free molecule that stands for one site of silicon nitride, with no lattice to hold it. The etchant is met in hot phosphoric acid. Clusters and etchants are crossed systematically, so this needn't be a workable etch, and one step's rate isn't a film's etch rate.", "cluster_smiles": "N[Si:1](N)(O)[NH:2][SiH3]", "etchant_smiles": "[OH:3]P(O)(O)=O", "numbered_atoms": "1 is the centre, 2 leaves it, and 3 or an atom like it attacks. Protons on N, O, S and halogens are free to move, so the names are of the starting forms.", "total_charge": 0, "method": {"search": "A learned potential (OrbMol-v2), with a correction for the solvent that we fitted to DFT, searched at random for the complexes, intermediates and saddles, with protons passing directly or by way of the other molecules. It kept only paths on which the named etchant breaks the named bond, though a water may bind the centre too, and which leave the cluster's other bonds whole. So an attack by another of the molecules, on another bond or on a capping group may be faster. Most of that search ran on a quicker network that we taught to copy the potential, which then refined the lowest. All structures are closed shells, so no path by way of radicals, or of the solid's own electrons and holes, was searched.", "structures_and_vibrations": "B3LYP-D4 in PySCF, in a C-PCM continuum of water with SMD's radii (but at least 2 Å for metals), then converged the lowest candidates, followed each saddle downhill to both its ends by relaxations in short steps, and gave the vibrations, by differences of its forces. Its basis is def2-SVP on H to F, and def2-TZVP on heavier atoms without the main groups' f functions, with diffuse functions on N, chalcogens and halogens. Every structure, vibration and energy here is from DFT or beyond. ", "energies": "Final energies are single points by PySCF, in the def2-TZVPD basis with density fitting, in SMD's continuum of water at 25 °C, with SMD18's radii for Br and I and at least 2 Å for each metal. Elements past Kr have def2's scalar-relativistic core potentials, and there is no other relativity, no spin–orbit coupling and no counterpoise correction. The second continuum is C-PCM, with 1.2 times the van der Waals radii (1.32 Å for H, and at least 2.4 Å for metals) and no surface tensions. The values in a vacuum are on the same structures. There most ions with two or more negative charges don't bind their last electrons, which only the basis holds in. CCSD(T) is a composite estimate of its basis limit in a vacuum, with ωB97M-V's solvation energy added: Hartree–Fock in quadruple zeta, MP2's correlation extrapolated from triple and quadruple zeta (both by PySCF), and Psi4's DLPNO-CCSD(T) less its local MP2 in triple zeta, with its normal cut-offs, but for a tight one on pairs and looser ones on triples. The bases are jun-cc-pV(n+d)Z for H, B to F and Al to Cl, cc-pwCVnZ for the d block, and aug-cc-pwCVnZ less its highest diffuse shell for the heavier p block, with core potentials from Cu on. The d block's outer cores and the heavier p block's d shells are correlated, and other cores are frozen. On 14 small reactions of ours, the local approximation was 0.014 eV (0.6% of their mean size) from canonical CCSD(T) on average, and at most 0.04 eV (3%), and bound every complex a little too weakly.", "charges_and_bond_orders": "Charges, Wiberg's bond orders (both in intrinsic atomic orbitals) and frontier levels are ωB97M-V's in SMD. Atoms are numbered by their lines in that point's own structure, and angles are in degrees.", "free_energies": "A free energy adds to each method's energy the zero-point and thermal terms of a rigid rotor and harmonic oscillator, with Grimme's free-rotor entropy for soft modes, at 1 mol/L. Each state is the lowest arrangement that was found for it, with no symmetry number or entropy of conformers, so values are for one bond. Changes of conformer and of hydrogen bonds, the moves of protons away from an intermediate's centre or within the reactants' and products' complexes, and a metal's uptake of water are all taken to be fast.", "barriers_and_rates": "The barrier is the largest rise in free energy along the path, from the separate reactants, their complex, or any intermediate that is reached before that rise's top. B3LYP-D4, with estimated thermal terms, judges which minima off the path are so reached. But where such a minimum seemed deep enough to raise the barrier, and its way in lay within about 30 kJ/mol of that top, ωB97M-V at 25 °C settles it for all methods. Every method's barrier is along the path that is lowest by ωB97M-V, which needn't be its own lowest. Rates are Eyring's, with no tunnelling or recrossing. The continuum is that of pure water at 25 °C at every temperature, which is a rough stand-in for a hot or concentrated bath, and its own entropy is counted in the energy. Bringing molecules together costs a gas's entropy here, so a barrier from the separate reactants probably grows too fast with temperature, by roughly 15 kJ/mol in 100 K, and these rates give no reliable activation energy."}, "known_errors": "These calculations missed their check against measurements, in every method. On 31 measured rates of molecules in water, ωB97M-V's barriers are 13 kJ/mol (17%) off on average, which is over a hundredfold in rate. It orders 49 of 53 clearly different pairs of molecules' rates rightly, but its differences are about as far off as the measured ones are large. Against 19 etch rates of Si, Ge and their compounds, each taken as one site's barrier, it's 27 kJ/mol (30%) off, and orders only 16 of 21 clear pairs rightly, so it doesn't predict selectivities. Its 22 activation energies are 30 kJ/mol (51%) too low on average. No molecule tested an oxidation, fluoride's attack on Si, or any bond of Si or Ge but Si–O, and nothing tested HfO₂, ZrO₂, a low-k film or any III–V compound but AlN. For Si–N bonds, ωB97M-V's barriers are 38 kJ/mol (40%) too low on average against six etch rates of silicon nitride, and they wrongly make it faster than silica in dilute HF. In our own tests, three new searches in place of the one, with an earlier and less thorough way of following them up, moved 102 barriers by 4 kJ/mol (6%) on average, 13 of them by over 10, and by at most 26. Converging and vibrating the structures again in a triple-zeta basis on every atom moved 21 smaller cases' barriers by 1.2 kJ/mol (1.4%) on average, and by at most 4. The forces leave out the grid's response. Adding it, on a finer grid, moved 34 structures' free energies by 0.3 kJ/mol on average (0.4% of a typical barrier), and by at most 3.", "separate_reactants": {"about": "The zero of every level is the cluster alone at 1 mol/L, and the etchant together with its waters at 1 mol/L, each in the continuum.", "cluster": {"centre": "Si2", "centre's_charge": 1.8, "centre's_neighbours": [{"atoms": "Si2–N5", "group": "NH(Si), which leaves", "length_ang": 1.723, "bond_order": 0.75, "charge": -1.21, "hydrogen_bonds_accepted": 0}, {"atoms": "Si2–N1", "group": "NH₂", "length_ang": 1.705, "bond_order": 0.84, "charge": -1.05, "hydrogen_bonds_accepted": 0, "angle_from_the_leaving_atom": 107}, {"atoms": "Si2–N3", "group": "NH₂", "length_ang": 1.713, "bond_order": 0.81, "charge": -1.06, "hydrogen_bonds_accepted": 0, "angle_from_the_leaving_atom": 121}, {"atoms": "Si2–O4", "group": "OH", "length_ang": 1.667, "bond_order": 0.7, "charge": -0.92, "hydrogen_bonds_accepted": 0, "angle_from_the_leaving_atom": 100}], "highest_filled_eV": -9.376, "lowest_empty_eV": 0.776}, "etchant_with_its_waters": {"molecules": "H₃PO₄ + 3 H₂O", "highest_filled_eV": -11.023, "imaginary_modes_counted_as_real_per_cm": ["14i"]}}, "mechanism": "associative: the centre takes a new group, and the bond breaks afterwards", "lowest_path_found": [{"point": "the reactants' complex", "molecules": "Si₂H₁₀N₃O⁺ + H₂PO₄⁻ + 3 H₂O", "free_energy_at_25_C_kJ_per_mol": {"ωB97M-V": -12.8, "PBE0-D3(BJ)": -23.5, "r²SCAN-D4": -22.6, "LC-ωPBE-D3(BJ)": -17.7, "CCSD(T)": -7.3, "ωB97M-V in C-PCM": -9.5}, "energy_without_thermal_terms_by_ωB97M-V_kJ_per_mol": -83.0, "centre": "Si2", "centre's_charge": 1.83, "centre's_neighbours": [{"atoms": "Si2–N5", "group": "NH(Si), which leaves", "length_ang": 1.697, "bond_order": 0.82, "charge": -1.2, "hydrogen_bonds_accepted": 0}, {"atoms": "Si2–N1", "group": "NH₂", "length_ang": 1.682, "bond_order": 0.88, "charge": -1.04, "hydrogen_bonds_accepted": 0, "angle_from_the_leaving_atom": 110}, {"atoms": "Si2–N3", "group": "NH₃", "length_ang": 1.844, "bond_order": 0.53, "charge": -0.8, "hydrogen_bonds_accepted": 0, "angle_from_the_leaving_atom": 103}, {"atoms": "Si2–O4", "group": "OH", "length_ang": 1.622, "bond_order": 0.81, "charge": -0.93, "hydrogen_bonds_accepted": 0, "angle_from_the_leaving_atom": 119}]}, {"point": "saddle 1", "what": "Between the two ends of its descents, Si2–O9 forms, H29 moves from O13 to O7, H31 moves from O9 to O14 and H32 moves from O14 to O13.", "unstable_mode_per_cm": "585i", "that_mode_mostly_changes": ["O14–H31", "O9–H31"], "free_energy_at_25_C_kJ_per_mol": {"ωB97M-V": 9.0, "PBE0-D3(BJ)": -1.6, "r²SCAN-D4": -8.3, "LC-ωPBE-D3(BJ)": -0.6, "CCSD(T)": 18.1, "ωB97M-V in C-PCM": 22.1}, "energy_without_thermal_terms_by_ωB97M-V_kJ_per_mol": -72.9, "centre": "Si2", "centre's_charge": 1.76, "centre's_neighbours": [{"atoms": "Si2–N5", "group": "NH(Si), which leaves", "length_ang": 1.726, "bond_order": 0.77, "charge": -1.19, "hydrogen_bonds_accepted": 0}, {"atoms": "Si2–N1", "group": "NH₂", "length_ang": 1.74, "bond_order": 0.76, "charge": -1.0, "hydrogen_bonds_accepted": 1, "angle_from_the_leaving_atom": 124}, {"atoms": "Si2–N3", "group": "NH₃", "length_ang": 1.955, "bond_order": 0.45, "charge": -0.77, "hydrogen_bonds_accepted": 0, "angle_from_the_leaving_atom": 93}, {"atoms": "Si2–O4", "group": "OH", "length_ang": 1.648, "bond_order": 0.76, "charge": -0.94, "hydrogen_bonds_accepted": 0, "angle_from_the_leaving_atom": 119}, {"atoms": "Si2–O9", "group": "OH(P)", "length_ang": 1.971, "bond_order": 0.36, "charge": -0.86, "hydrogen_bonds_accepted": 0, "angle_from_the_leaving_atom": 87}], "other_changing_bonds": [{"atoms": "O9–H31", "length_ang": 1.178, "bond_order": 0.45}, {"atoms": "O13–H32", "length_ang": 1.6, "bond_order": 0.16}, {"atoms": "O14–H31", "length_ang": 1.249, "bond_order": 0.38}]}, {"point": "intermediate 1", "what": "an adduct", "molecules": "Si₂H₁₂PN₃O₅ + 3 H₂O", "free_energy_at_25_C_kJ_per_mol": {"ωB97M-V": -39.3, "PBE0-D3(BJ)": -45.3, "r²SCAN-D4": -48.0, "LC-ωPBE-D3(BJ)": -45.1, "CCSD(T)": -34.3, "ωB97M-V in C-PCM": -34.2}, "energy_without_thermal_terms_by_ωB97M-V_kJ_per_mol": -123.5, "centre": "Si2", "centre's_charge": 1.76, "centre's_neighbours": [{"atoms": "Si2–N5", "group": "NH(Si), which leaves", "length_ang": 1.731, "bond_order": 0.76, "charge": -1.18, "hydrogen_bonds_accepted": 0}, {"atoms": "Si2–N1", "group": "NH₂", "length_ang": 1.752, "bond_order": 0.73, "charge": -1.01, "hydrogen_bonds_accepted": 1, "angle_from_the_leaving_atom": 123}, {"atoms": "Si2–N3", "group": "NH₃", "length_ang": 1.991, "bond_order": 0.42, "charge": -0.77, "hydrogen_bonds_accepted": 0, "angle_from_the_leaving_atom": 91}, {"atoms": "Si2–O4", "group": "OH", "length_ang": 1.672, "bond_order": 0.72, "charge": -0.93, "hydrogen_bonds_accepted": 0, "angle_from_the_leaving_atom": 120}, {"atoms": "Si2–O9", "group": "O(P)", "length_ang": 1.816, "bond_order": 0.47, "charge": -0.97, "hydrogen_bonds_accepted": 0, "angle_from_the_leaving_atom": 89}], "imaginary_modes_counted_as_real_per_cm": ["15i"]}, {"point": "saddle 2", "what": "Between the two ends of its descents, H26 moves from O10 to O14 and H31 moves from O14 to N1.", "unstable_mode_per_cm": "673i", "that_mode_mostly_changes": ["O10–H26", "O14–H26"], "free_energy_at_25_C_kJ_per_mol": {"ωB97M-V": -25.6, "PBE0-D3(BJ)": -39.2, "r²SCAN-D4": -45.1, "LC-ωPBE-D3(BJ)": -36.2, "CCSD(T)": -17.5, "ωB97M-V in C-PCM": -17.6}, "energy_without_thermal_terms_by_ωB97M-V_kJ_per_mol": -104.8, "centre": "Si2", "centre's_charge": 1.77, "centre's_neighbours": [{"atoms": "Si2–N5", "group": "NH(Si), which leaves", "length_ang": 1.727, "bond_order": 0.78, "charge": -1.18, "hydrogen_bonds_accepted": 0}, {"atoms": "Si2–N1", "group": "NH₂", "length_ang": 1.778, "bond_order": 0.68, "charge": -0.97, "hydrogen_bonds_accepted": 1, "angle_from_the_leaving_atom": 121}, {"atoms": "Si2–N3", "group": "NH₃", "length_ang": 1.999, "bond_order": 0.41, "charge": -0.77, "hydrogen_bonds_accepted": 0, "angle_from_the_leaving_atom": 90}, {"atoms": "Si2–O4", "group": "OH", "length_ang": 1.669, "bond_order": 0.73, "charge": -0.93, "hydrogen_bonds_accepted": 0, "angle_from_the_leaving_atom": 123}, {"atoms": "Si2–O9", "group": "O(P)", "length_ang": 1.793, "bond_order": 0.5, "charge": -0.98, "hydrogen_bonds_accepted": 0, "angle_from_the_leaving_atom": 90}], "other_changing_bonds": [{"atoms": "N1–H31", "length_ang": 1.534, "bond_order": 0.25}, {"atoms": "O10–H26", "length_ang": 1.258, "bond_order": 0.38}, {"atoms": "O14–H26", "length_ang": 1.166, "bond_order": 0.46}, {"atoms": "O14–H31", "length_ang": 1.071, "bond_order": 0.59}]}, {"point": "intermediate 2", "what": "an adduct", "molecules": "Si₂H₁₂PN₃O₅ + 3 H₂O", "free_energy_at_25_C_kJ_per_mol": {"ωB97M-V": -57.1, "PBE0-D3(BJ)": -63.7, "r²SCAN-D4": -65.1, "LC-ωPBE-D3(BJ)": -65.4, "CCSD(T)": -54.4, "ωB97M-V in C-PCM": -45.2}, "energy_without_thermal_terms_by_ωB97M-V_kJ_per_mol": -148.0, "centre": "Si2", "centre's_charge": 1.8, "centre's_neighbours": [{"atoms": "Si2–N5", "group": "NH(Si), which leaves", "length_ang": 1.721, "bond_order": 0.79, "charge": -1.18, "hydrogen_bonds_accepted": 0}, {"atoms": "Si2–N1", "group": "NH₃", "length_ang": 1.94, "bond_order": 0.46, "charge": -0.77, "hydrogen_bonds_accepted": 0, "angle_from_the_leaving_atom": 94}, {"atoms": "Si2–N3", "group": "NH₃", "length_ang": 1.969, "bond_order": 0.46, "charge": -0.77, "hydrogen_bonds_accepted": 0, "angle_from_the_leaving_atom": 91}, {"atoms": "Si2–O4", "group": "OH", "length_ang": 1.665, "bond_order": 0.73, "charge": -0.91, "hydrogen_bonds_accepted": 0, "angle_from_the_leaving_atom": 124}, {"atoms": "Si2–O10", "group": "O(P)", "length_ang": 1.674, "bond_order": 0.64, "charge": -0.99, "hydrogen_bonds_accepted": 0, "angle_from_the_leaving_atom": 122}]}, {"point": "saddle 3", "what": "Between the two ends of its descents, Si2–O10 forms.", "unstable_mode_per_cm": "158i", "that_mode_mostly_changes": ["Si2–O10"], "free_energy_at_25_C_kJ_per_mol": {"ωB97M-V": -18.1, "PBE0-D3(BJ)": -19.8, "r²SCAN-D4": -22.6, "LC-ωPBE-D3(BJ)": -26.5, "CCSD(T)": -10.1, "ωB97M-V in C-PCM": -5.9}, "energy_without_thermal_terms_by_ωB97M-V_kJ_per_mol": -105.3, "centre": "Si2", "centre's_charge": 1.75, "centre's_neighbours": [{"atoms": "Si2–N5", "group": "NH(Si), which leaves", "length_ang": 1.761, "bond_order": 0.68, "charge": -1.18, "hydrogen_bonds_accepted": 1}, {"atoms": "Si2–N1", "group": "NH₃", "length_ang": 1.945, "bond_order": 0.47, "charge": -0.75, "hydrogen_bonds_accepted": 0, "angle_from_the_leaving_atom": 96}, {"atoms": "Si2–N3", "group": "NH₃", "length_ang": 1.941, "bond_order": 0.48, "charge": -0.74, "hydrogen_bonds_accepted": 0, "angle_from_the_leaving_atom": 95}, {"atoms": "Si2–O4", "group": "OH", "length_ang": 1.691, "bond_order": 0.67, "charge": -0.91, "hydrogen_bonds_accepted": 0, "angle_from_the_leaving_atom": 104}, {"atoms": "Si2–O10", "group": "O(P)", "length_ang": 2.273, "bond_order": 0.23, "charge": -1.03, "hydrogen_bonds_accepted": 1, "angle_from_the_leaving_atom": 167}, {"atoms": "Si2–O11", "group": "O(P)", "length_ang": 1.757, "bond_order": 0.56, "charge": -1.0, "hydrogen_bonds_accepted": 0, "angle_from_the_leaving_atom": 97}]}, {"point": "intermediate 3", "what": "an adduct", "molecules": "Si₂H₁₂PN₃O₅ + 3 H₂O", "free_energy_at_25_C_kJ_per_mol": {"ωB97M-V": -37.9, "PBE0-D3(BJ)": -40.3, "r²SCAN-D4": -41.9, "LC-ωPBE-D3(BJ)": -47.4, "CCSD(T)": -31.6, "ωB97M-V in C-PCM": -29.1}, "energy_without_thermal_terms_by_ωB97M-V_kJ_per_mol": -123.6, "centre": "Si2", "centre's_charge": 1.75, "centre's_neighbours": [{"atoms": "Si2–N5", "group": "NH(Si), which leaves", "length_ang": 1.763, "bond_order": 0.67, "charge": -1.2, "hydrogen_bonds_accepted": 0}, {"atoms": "Si2–N1", "group": "NH₃", "length_ang": 1.966, "bond_order": 0.45, "charge": -0.75, "hydrogen_bonds_accepted": 0, "angle_from_the_leaving_atom": 92}, {"atoms": "Si2–N3", "group": "NH₃", "length_ang": 1.971, "bond_order": 0.44, "charge": -0.74, "hydrogen_bonds_accepted": 0, "angle_from_the_leaving_atom": 92}, {"atoms": "Si2–O4", "group": "OH", "length_ang": 1.701, "bond_order": 0.64, "charge": -0.93, "hydrogen_bonds_accepted": 0, "angle_from_the_leaving_atom": 97}, {"atoms": "Si2–O10", "group": "O(P)", "length_ang": 1.869, "bond_order": 0.46, "charge": -1.02, "hydrogen_bonds_accepted": 0, "angle_from_the_leaving_atom": 169}, {"atoms": "Si2–O11", "group": "O(P)", "length_ang": 1.881, "bond_order": 0.44, "charge": -0.99, "hydrogen_bonds_accepted": 1, "angle_from_the_leaving_atom": 94}]}, {"point": "saddle 4", "what": "Between the two ends of its descents, H27 moves from O14 to O12, H31 moves from O12 to N5 and H32 moves from O7 to O14.", "unstable_mode_per_cm": "651i", "that_mode_mostly_changes": ["O14–H27", "O12–H27"], "free_energy_at_25_C_kJ_per_mol": {"ωB97M-V": -1.9, "PBE0-D3(BJ)": -11.2, "r²SCAN-D4": -17.9, "LC-ωPBE-D3(BJ)": -16.0, "CCSD(T)": 11.4, "ωB97M-V in C-PCM": 20.0}, "energy_without_thermal_terms_by_ωB97M-V_kJ_per_mol": -88.3, "centre": "Si2", "centre's_charge": 1.74, "centre's_neighbours": [{"atoms": "Si2–N5", "group": "NH(Si), which leaves", "length_ang": 1.814, "bond_order": 0.62, "charge": -1.15, "hydrogen_bonds_accepted": 1}, {"atoms": "Si2–N1", "group": "NH₃", "length_ang": 1.958, "bond_order": 0.45, "charge": -0.76, "hydrogen_bonds_accepted": 0, "angle_from_the_leaving_atom": 93}, {"atoms": "Si2–N3", "group": "NH₃", "length_ang": 1.993, "bond_order": 0.43, "charge": -0.74, "hydrogen_bonds_accepted": 0, "angle_from_the_leaving_atom": 90}, {"atoms": "Si2–O4", "group": "OH", "length_ang": 1.714, "bond_order": 0.62, "charge": -0.94, "hydrogen_bonds_accepted": 0, "angle_from_the_leaving_atom": 98}, {"atoms": "Si2–O10", "group": "O(P)", "length_ang": 1.839, "bond_order": 0.49, "charge": -1.04, "hydrogen_bonds_accepted": 0, "angle_from_the_leaving_atom": 167}, {"atoms": "Si2–O11", "group": "O(P)", "length_ang": 1.816, "bond_order": 0.5, "charge": -1.04, "hydrogen_bonds_accepted": 0, "angle_from_the_leaving_atom": 90}], "other_changing_bonds": [{"atoms": "N5–H31", "length_ang": 1.692, "bond_order": 0.16}, {"atoms": "O7–H32", "length_ang": 1.573, "bond_order": 0.17}, {"atoms": "O12–H27", "length_ang": 1.196, "bond_order": 0.43}, {"atoms": "O12–H31", "length_ang": 1.03, "bond_order": 0.67}, {"atoms": "O14–H27", "length_ang": 1.232, "bond_order": 0.4}, {"atoms": "O14–H32", "length_ang": 1.026, "bond_order": 0.66}]}, {"point": "intermediate 4", "what": "an adduct", "molecules": "Si₂H₁₂PN₃O₅ + 3 H₂O", "free_energy_at_25_C_kJ_per_mol": {"ωB97M-V": -51.9, "PBE0-D3(BJ)": -54.4, "r²SCAN-D4": -56.2, "LC-ωPBE-D3(BJ)": -63.9, "CCSD(T)": -44.2, "ωB97M-V in C-PCM": -37.2}, "energy_without_thermal_terms_by_ωB97M-V_kJ_per_mol": -149.5, "centre": "Si2", "centre's_charge": 1.75, "centre's_neighbours": [{"atoms": "Si2–N5", "group": "NH₂(Si), which leaves", "length_ang": 1.938, "bond_order": 0.47, "charge": -0.94, "hydrogen_bonds_accepted": 0}, {"atoms": "Si2–N1", "group": "NH₃", "length_ang": 1.934, "bond_order": 0.48, "charge": -0.76, "hydrogen_bonds_accepted": 0, "angle_from_the_leaving_atom": 89}, {"atoms": "Si2–N3", "group": "NH₃", "length_ang": 1.962, "bond_order": 0.46, "charge": -0.75, "hydrogen_bonds_accepted": 0, "angle_from_the_leaving_atom": 88}, {"atoms": "Si2–O4", "group": "OH", "length_ang": 1.702, "bond_order": 0.64, "charge": -0.92, "hydrogen_bonds_accepted": 0, "angle_from_the_leaving_atom": 95}, {"atoms": "Si2–O10", "group": "O(P)", "length_ang": 1.79, "bond_order": 0.53, "charge": -1.03, "hydrogen_bonds_accepted": 0, "angle_from_the_leaving_atom": 167}, {"atoms": "Si2–O11", "group": "O(P)", "length_ang": 1.793, "bond_order": 0.52, "charge": -1.04, "hydrogen_bonds_accepted": 0, "angle_from_the_leaving_atom": 88}]}, {"point": "saddle 5", "what": "Between the two ends of its descents, Si2–N5 breaks.", "unstable_mode_per_cm": "57i", "that_mode_mostly_changes": ["Si2–N5"], "free_energy_at_25_C_kJ_per_mol": {"ωB97M-V": -20.3, "PBE0-D3(BJ)": -24.0, "r²SCAN-D4": -28.0, "LC-ωPBE-D3(BJ)": -27.2, "CCSD(T)": -13.0, "ωB97M-V in C-PCM": -9.2}, "energy_without_thermal_terms_by_ωB97M-V_kJ_per_mol": -103.9, "centre": "Si2", "centre's_charge": 1.83, "centre's_neighbours": [{"atoms": "Si2–N5", "group": "NH₂(Si), which leaves", "length_ang": 3.08, "bond_order": 0.05, "charge": -1.03, "hydrogen_bonds_accepted": 0}, {"atoms": "Si2–N1", "group": "NH₃", "length_ang": 1.854, "bond_order": 0.54, "charge": -0.79, "hydrogen_bonds_accepted": 0, "angle_from_the_leaving_atom": 168}, {"atoms": "Si2–N3", "group": "NH₃", "length_ang": 1.894, "bond_order": 0.5, "charge": -0.76, "hydrogen_bonds_accepted": 0, "angle_from_the_leaving_atom": 74}, {"atoms": "Si2–O4", "group": "OH", "length_ang": 1.651, "bond_order": 0.75, "charge": -0.9, "hydrogen_bonds_accepted": 0, "angle_from_the_leaving_atom": 75}, {"atoms": "Si2–O10", "group": "O(P)", "length_ang": 1.714, "bond_order": 0.63, "charge": -1.0, "hydrogen_bonds_accepted": 0, "angle_from_the_leaving_atom": 77}, {"atoms": "Si2–O11", "group": "O(P)", "length_ang": 1.773, "bond_order": 0.55, "charge": -0.99, "hydrogen_bonds_accepted": 1, "angle_from_the_leaving_atom": 94}]}, {"point": "the products' complex", "molecules": "SiH₉PN₂O₆ + SiH₅N + 2 H₂O", "free_energy_at_25_C_kJ_per_mol": {"ωB97M-V": -90.1, "PBE0-D3(BJ)": -93.4, "r²SCAN-D4": -102.7, "LC-ωPBE-D3(BJ)": -93.8, "CCSD(T)": -87.3, "ωB97M-V in C-PCM": -87.5}, "energy_without_thermal_terms_by_ωB97M-V_kJ_per_mol": -175.4, "centre": "Si2", "centre's_charge": 1.86, "centre's_neighbours": [{"atoms": "Si2–N5", "group": "NH₂(Si), which leaves", "length_ang": 5.23, "bond_order": 0, "charge": -0.99, "hydrogen_bonds_accepted": 1}, {"atoms": "Si2–N1", "group": "NH₃", "length_ang": 1.973, "bond_order": 0.45, "charge": -0.77, "hydrogen_bonds_accepted": 0}, {"atoms": "Si2–N3", "group": "NH₃", "length_ang": 1.928, "bond_order": 0.46, "charge": -0.76, "hydrogen_bonds_accepted": 0}, {"atoms": "Si2–O4", "group": "OH", "length_ang": 1.65, "bond_order": 0.74, "charge": -0.94, "hydrogen_bonds_accepted": 0}, {"atoms": "Si2–O11", "group": "O(P)", "length_ang": 1.66, "bond_order": 0.65, "charge": -1.0, "hydrogen_bonds_accepted": 0}, {"atoms": "Si2–O14", "group": "OH", "length_ang": 1.656, "bond_order": 0.75, "charge": -0.91, "hydrogen_bonds_accepted": 0}]}], "another_path": {"mechanism": "associative: the centre takes a new group, and the bond breaks afterwards", "points": ["the reactants' complex", "saddle 1", "intermediate 1", {"point": "saddle 6", "what": "Between the two ends of its descents, H31 moves from O14 to N5.", "unstable_mode_per_cm": "873i", "that_mode_mostly_changes": ["N5–H31", "O14–H31"], "free_energy_at_25_C_kJ_per_mol": {"ωB97M-V": -1.3, "PBE0-D3(BJ)": -14.1, "r²SCAN-D4": -18.8, "LC-ωPBE-D3(BJ)": -13.2, "CCSD(T)": 7.1, "ωB97M-V in C-PCM": 10.2}, "energy_without_thermal_terms_by_ωB97M-V_kJ_per_mol": -84.1, "centre": "Si2", "centre's_charge": 1.76, "centre's_neighbours": [{"atoms": "Si2–N5", "group": "NH(Si), which leaves", "length_ang": 1.809, "bond_order": 0.61, "charge": -1.08, "hydrogen_bonds_accepted": 1}, {"atoms": "Si2–N1", "group": "NH₂", "length_ang": 1.705, "bond_order": 0.86, "charge": -1.03, "hydrogen_bonds_accepted": 0, "angle_from_the_leaving_atom": 122}, {"atoms": "Si2–N3", "group": "NH₃", "length_ang": 2.001, "bond_order": 0.42, "charge": -0.76, "hydrogen_bonds_accepted": 0, "angle_from_the_leaving_atom": 89}, {"atoms": "Si2–O4", "group": "OH", "length_ang": 1.677, "bond_order": 0.7, "charge": -0.9, "hydrogen_bonds_accepted": 1, "angle_from_the_leaving_atom": 113}, {"atoms": "Si2–O9", "group": "O(P)", "length_ang": 1.767, "bond_order": 0.53, "charge": -0.99, "hydrogen_bonds_accepted": 0, "angle_from_the_leaving_atom": 89}], "other_changing_bonds": [{"atoms": "N5–H31", "length_ang": 1.356, "bond_order": 0.37}, {"atoms": "O14–H31", "length_ang": 1.179, "bond_order": 0.46}]}, {"point": "intermediate 5", "what": "an adduct", "molecules": "Si₂H₁₂PN₃O₅ + 3 H₂O", "free_energy_at_25_C_kJ_per_mol": {"ωB97M-V": -42.9, "PBE0-D3(BJ)": -45.6, "r²SCAN-D4": -48.3, "LC-ωPBE-D3(BJ)": -50.0, "CCSD(T)": -38.9, "ωB97M-V in C-PCM": -35.8}, "energy_without_thermal_terms_by_ωB97M-V_kJ_per_mol": -128.2, "centre": "Si2", "centre's_charge": 1.78, "centre's_neighbours": [{"atoms": "Si2–N5", "group": "NH₂(Si), which leaves", "length_ang": 1.97, "bond_order": 0.44, "charge": -0.94, "hydrogen_bonds_accepted": 0}, {"atoms": "Si2–N1", "group": "NH₂", "length_ang": 1.702, "bond_order": 0.86, "charge": -1.04, "hydrogen_bonds_accepted": 0, "angle_from_the_leaving_atom": 91}, {"atoms": "Si2–N3", "group": "NH₃", "length_ang": 1.948, "bond_order": 0.47, "charge": -0.77, "hydrogen_bonds_accepted": 0, "angle_from_the_leaving_atom": 178}, {"atoms": "Si2–O4", "group": "OH", "length_ang": 1.663, "bond_order": 0.71, "charge": -0.9, "hydrogen_bonds_accepted": 0, "angle_from_the_leaving_atom": 88}, {"atoms": "Si2–O11", "group": "O(P)", "length_ang": 1.677, "bond_order": 0.62, "charge": -1.0, "hydrogen_bonds_accepted": 0, "angle_from_the_leaving_atom": 89}]}, {"point": "saddle 7", "what": "Between the two ends of its descents, Si2–N5 breaks.", "unstable_mode_per_cm": "66i", "that_mode_mostly_changes": ["Si2–N5"], "free_energy_at_25_C_kJ_per_mol": {"ωB97M-V": -25.0, "PBE0-D3(BJ)": -29.3, "r²SCAN-D4": -34.0, "LC-ωPBE-D3(BJ)": -27.6, "CCSD(T)": -16.7, "ωB97M-V in C-PCM": -22.5}, "energy_without_thermal_terms_by_ωB97M-V_kJ_per_mol": -97.2, "centre": "Si2", "centre's_charge": 1.86, "centre's_neighbours": [{"atoms": "Si2–N5", "group": "NH₂(Si), which leaves", "length_ang": 2.92, "bond_order": 0.07, "charge": -1.02, "hydrogen_bonds_accepted": 0}, {"atoms": "Si2–N1", "group": "NH₂", "length_ang": 1.675, "bond_order": 0.9, "charge": -1.04, "hydrogen_bonds_accepted": 0, "angle_from_the_leaving_atom": 80}, {"atoms": "Si2–N3", "group": "NH₃", "length_ang": 1.85, "bond_order": 0.54, "charge": -0.79, "hydrogen_bonds_accepted": 0, "angle_from_the_leaving_atom": 174}, {"atoms": "Si2–O4", "group": "OH", "length_ang": 1.612, "bond_order": 0.82, "charge": -0.93, "hydrogen_bonds_accepted": 0, "angle_from_the_leaving_atom": 81}, {"atoms": "Si2–O11", "group": "O(P)", "length_ang": 1.636, "bond_order": 0.7, "charge": -0.98, "hydrogen_bonds_accepted": 0, "angle_from_the_leaving_atom": 76}]}, "the products' complex"]}, "a_third_path": {"mechanism": "associative: the centre takes a new group, and the bond breaks afterwards", "points": ["the reactants' complex", "saddle 1", "intermediate 1", "saddle 2", "intermediate 2", {"point": "saddle 8", "what": "Between the two ends of its descents, H27 moves from O11 to O12 and H31 moves from O12 to N5.", "unstable_mode_per_cm": "946i", "that_mode_mostly_changes": ["O12–H31", "N5–H31"], "free_energy_at_25_C_kJ_per_mol": {"ωB97M-V": 6.5, "PBE0-D3(BJ)": -12.7, "r²SCAN-D4": -17.6, "LC-ωPBE-D3(BJ)": -9.6, "CCSD(T)": 16.0, "ωB97M-V in C-PCM": 32.1}, "energy_without_thermal_terms_by_ωB97M-V_kJ_per_mol": -80.4, "centre": "Si2", "centre's_charge": 1.81, "centre's_neighbours": [{"atoms": "Si2–N5", "group": "NH₂(Si), which leaves", "length_ang": 1.812, "bond_order": 0.61, "charge": -1.05, "hydrogen_bonds_accepted": 0}, {"atoms": "Si2–N1", "group": "NH₃", "length_ang": 1.943, "bond_order": 0.48, "charge": -0.78, "hydrogen_bonds_accepted": 0, "angle_from_the_leaving_atom": 91}, {"atoms": "Si2–N3", "group": "NH₃", "length_ang": 1.946, "bond_order": 0.46, "charge": -0.76, "hydrogen_bonds_accepted": 0, "angle_from_the_leaving_atom": 91}, {"atoms": "Si2–O4", "group": "OH", "length_ang": 1.652, "bond_order": 0.76, "charge": -0.89, "hydrogen_bonds_accepted": 0, "angle_from_the_leaving_atom": 119}, {"atoms": "Si2–O10", "group": "O(P)", "length_ang": 1.633, "bond_order": 0.73, "charge": -1.0, "hydrogen_bonds_accepted": 0, "angle_from_the_leaving_atom": 118}], "other_changing_bonds": [{"atoms": "N5–H31", "length_ang": 1.257, "bond_order": 0.46}, {"atoms": "O11–H27", "length_ang": 1.563, "bond_order": 0.17}, {"atoms": "O12–H27", "length_ang": 1.023, "bond_order": 0.67}, {"atoms": "O12–H31", "length_ang": 1.268, "bond_order": 0.38}]}, {"point": "intermediate 6", "what": "an adduct", "molecules": "Si₂H₁₂PN₃O₅ + 3 H₂O", "free_energy_at_25_C_kJ_per_mol": {"ωB97M-V": -3.3, "PBE0-D3(BJ)": -15.4, "r²SCAN-D4": -19.1, "LC-ωPBE-D3(BJ)": -16.5, "CCSD(T)": 3.6, "ωB97M-V in C-PCM": 18.9}, "energy_without_thermal_terms_by_ωB97M-V_kJ_per_mol": -102.7, "centre": "Si2", "centre's_charge": 1.82, "centre's_neighbours": [{"atoms": "Si2–N5", "group": "NH₂(Si), which leaves", "length_ang": 1.925, "bond_order": 0.48, "charge": -0.94, "hydrogen_bonds_accepted": 0}, {"atoms": "Si2–N1", "group": "NH₃", "length_ang": 1.849, "bond_order": 0.56, "charge": -0.8, "hydrogen_bonds_accepted": 0, "angle_from_the_leaving_atom": 91}, {"atoms": "Si2–N3", "group": "NH₃", "length_ang": 1.939, "bond_order": 0.49, "charge": -0.78, "hydrogen_bonds_accepted": 0, "angle_from_the_leaving_atom": 178}, {"atoms": "Si2–O4", "group": "OH", "length_ang": 1.644, "bond_order": 0.78, "charge": -0.89, "hydrogen_bonds_accepted": 0, "angle_from_the_leaving_atom": 88}, {"atoms": "Si2–O10", "group": "O(P)", "length_ang": 1.638, "bond_order": 0.72, "charge": -0.99, "hydrogen_bonds_accepted": 0, "angle_from_the_leaving_atom": 88}]}, {"point": "saddle 9", "what": "Between the two ends of its descents, H16 moves from N1 to O14 and H32 moves from O14 to O7.", "unstable_mode_per_cm": "933i", "that_mode_mostly_changes": ["N1–H16", "O14–H16"], "free_energy_at_25_C_kJ_per_mol": {"ωB97M-V": 4.1, "PBE0-D3(BJ)": -13.8, "r²SCAN-D4": -19.9, "LC-ωPBE-D3(BJ)": -11.4, "CCSD(T)": 13.1, "ωB97M-V in C-PCM": 24.8}, "energy_without_thermal_terms_by_ωB97M-V_kJ_per_mol": -86.2, "centre": "Si2", "centre's_charge": 1.81, "centre's_neighbours": [{"atoms": "Si2–N5", "group": "NH₂(Si), which leaves", "length_ang": 1.94, "bond_order": 0.47, "charge": -0.94, "hydrogen_bonds_accepted": 0}, {"atoms": "Si2–N1", "group": "NH₂", "length_ang": 1.792, "bond_order": 0.66, "charge": -0.91, "hydrogen_bonds_accepted": 1, "angle_from_the_leaving_atom": 92}, {"atoms": "Si2–N3", "group": "NH₃", "length_ang": 1.953, "bond_order": 0.47, "charge": -0.77, "hydrogen_bonds_accepted": 0, "angle_from_the_leaving_atom": 177}, {"atoms": "Si2–O4", "group": "OH", "length_ang": 1.652, "bond_order": 0.77, "charge": -0.89, "hydrogen_bonds_accepted": 0, "angle_from_the_leaving_atom": 88}, {"atoms": "Si2–O10", "group": "O(P)", "length_ang": 1.652, "bond_order": 0.69, "charge": -0.99, "hydrogen_bonds_accepted": 0, "angle_from_the_leaving_atom": 88}], "other_changing_bonds": [{"atoms": "N1–H16", "length_ang": 1.319, "bond_order": 0.41}, {"atoms": "O7–H32", "length_ang": 1.553, "bond_order": 0.18}, {"atoms": "O14–H16", "length_ang": 1.203, "bond_order": 0.44}, {"atoms": "O14–H32", "length_ang": 1.026, "bond_order": 0.66}]}, "intermediate 5", "saddle 7", "the products' complex"]}, "ways_into_side_wells": [{"from": "the reactants' complex", "to": "an adduct", "point": "saddle 10", "what": "Between the two ends of its descents, Si2–O11 forms.", "unstable_mode_per_cm": "34i", "that_mode_mostly_changes": ["Si2–O11"], "free_energy_at_25_C_kJ_per_mol": {"ωB97M-V": 43.5, "PBE0-D3(BJ)": 37.2, "r²SCAN-D4": 30.8, "LC-ωPBE-D3(BJ)": 40.7, "CCSD(T)": 50.3, "ωB97M-V in C-PCM": 57.8}, "energy_without_thermal_terms_by_ωB97M-V_kJ_per_mol": -43.1, "centre": "Si2", "centre's_charge": 1.8, "centre's_neighbours": [{"atoms": "Si2–N5", "group": "NH(Si), which leaves", "length_ang": 1.692, "bond_order": 0.81, "charge": -1.2, "hydrogen_bonds_accepted": 0}, {"atoms": "Si2–N1", "group": "NH₃", "length_ang": 1.871, "bond_order": 0.52, "charge": -0.78, "hydrogen_bonds_accepted": 0, "angle_from_the_leaving_atom": 101}, {"atoms": "Si2–N3", "group": "NH₃", "length_ang": 1.841, "bond_order": 0.54, "charge": -0.8, "hydrogen_bonds_accepted": 0, "angle_from_the_leaving_atom": 110}, {"atoms": "Si2–O4", "group": "O", "length_ang": 1.553, "bond_order": 1.15, "charge": -1.08, "hydrogen_bonds_accepted": 1, "angle_from_the_leaving_atom": 124}, {"atoms": "Si2–O11", "group": "O(P)", "length_ang": 3.001, "bond_order": 0.05, "charge": -1.09, "hydrogen_bonds_accepted": 0, "angle_from_the_leaving_atom": 77}]}], "net_reaction": {"about": "That bond's reaction with the neutral reagent, between separate molecules in the continuum with no explicit water, each at 1 mol/L but for water, which is pure. The form of N[Si](N)(O)OP(=O)(O)O that is used has NH₃(Si) and O(P) in place of the named form's NH₂(Si) and OH(P), since none was found that is clearly lower by ωB97M-V. Against eight measured equilibria, ωB97M-V's net reactions are 28 kJ/mol (109%) too favourable for the four in which HF replaces a borate's OH, and 6 (47%) off on average for the rest.", "smiles": "N[Si](N)(O)N[SiH3] + O=P(O)(O)O >> N[SiH3] + N[Si](N)(O)OP(=O)(O)O", "free_energy_at_25_C_kJ_per_mol": {"ωB97M-V": -62.8, "PBE0-D3(BJ)": -65.2, "r²SCAN-D4": -69.1, "LC-ωPBE-D3(BJ)": -65.9, "CCSD(T)": -62.4, "ωB97M-V in C-PCM": -55.9}, "energy_without_thermal_terms_by_ωB97M-V_kJ_per_mol": -71.7}, "other_saddles_or_held_points": {"about": "These are the structures' own B3LYP-D4 energies, with no thermal terms, above the reactants' complex. None is on the paths above.", "list": [{"between": ["intermediate 2", "an adduct"], "is_a_saddle": true, "energy_kJ_per_mol": 10.8, "changing_bonds_ang": ["O–H 1.14", "O–H 1.30"]}, {"between": ["intermediate 6", "intermediate 4"], "is_a_saddle": true, "energy_kJ_per_mol": 13.2, "changing_bonds_ang": ["Si–O 2.56"]}, {"between": ["the products' complex", "an adduct"], "is_a_saddle": true, "energy_kJ_per_mol": 17.1, "changing_bonds_ang": ["Si–N 2.56"]}, {"between": ["intermediate 1", "an adduct"], "is_a_saddle": true, "energy_kJ_per_mol": 18.9, "changing_bonds_ang": ["O–H 1.19", "O–H 1.23"]}, {"between": ["the reactants' complex", "an adduct"], "is_a_saddle": true, "energy_kJ_per_mol": 32.4, "changing_bonds_ang": ["Si–O 2.59", "O–H 1.05", "O–H 1.48"]}, {"between": ["the reactants' complex", "intermediate 2"], "is_a_saddle": true, "energy_kJ_per_mol": 38.2, "changing_bonds_ang": ["Si–O 2.44", "N–H 1.59", "O–H 1.04"]}]}, "starts_in_the_search": 10199, "series": ["Si–NHSiH₃, with NH₂ or OH on the centre, in which what changes is the number of OH groups on the centre", "Si(NH₂)₂(OH)–NHSiH₃ with each etchant"], "structures_ang": {"the separate cluster": ["N -0.468 0.579 2.081", "Si -0.015 0.574 0.437", "N 1.290 1.677 0.331", "O -1.118 1.071 -0.710", "N 0.180 -1.072 -0.034", "Si -0.251 -1.839 -1.521", "H -0.494 1.441 2.620", "H -1.112 -0.114 2.453", "H 1.650 1.953 -0.581", "H 2.042 1.643 1.017", "H -1.260 2.024 -0.802", "H 0.674 -1.667 0.631", "H -1.722 -1.955 -1.709", "H 0.326 -3.207 -1.509", "H 0.279 -1.109 -2.703"], "the reactants' complex": ["N 3.008 -1.508 -0.108", "Si 1.495 -0.776 -0.023", "N 0.146 -1.880 -0.625", "O 1.475 0.450 -1.084", "N 1.070 -0.484 1.594", "Si 2.100 -0.142 2.952", "O -0.810 1.735 -1.369", "P -2.054 0.913 -1.613", "O -2.240 -0.161 -0.443", "O -3.267 1.955 -1.433", "O -2.162 0.169 -2.907", "O -0.229 -1.692 -3.424", "O -0.457 2.883 1.077", "O -1.769 0.701 1.983", "H 3.281 -2.272 0.505", "H 3.581 -1.465 -0.947", "H 0.146 -1.962 -1.670", "H -0.791 -1.498 -0.399", "H 0.628 0.964 -1.226", "H 0.076 -0.315 1.782", "H 3.005 1.008 2.696", "H 2.950 -1.310 3.294", "H 1.218 0.179 4.099", "H -2.531 0.901 2.548", "H 0.193 -2.825 -0.227", "H -4.145 1.574 -1.604", "H 0.504 -1.242 -3.871", "H -0.920 -0.992 -3.298", "H 0.486 2.804 1.285", "H -0.546 2.527 0.157", "H -2.122 0.193 0.497", "H -1.321 1.569 1.801"], "saddle 1": ["N -0.469 -2.049 -0.159", "Si 0.966 -1.065 -0.143", "N 2.104 -2.654 -0.089", "O 1.636 -0.691 -1.601", "N 1.670 -0.403 1.287", "Si 1.855 1.263 1.724", "O -0.951 2.889 -0.728", "P -0.642 1.565 -1.353", "O -0.211 0.517 -0.178", "O -2.013 0.962 -1.897", "O 0.434 1.503 -2.398", "O -1.704 -1.561 -2.637", "O -2.281 3.086 1.574", "O -1.769 0.542 1.682", "H -1.314 -1.683 0.276", "H -0.383 -3.034 0.086", "H 1.906 -3.289 -0.870", "H 2.017 -3.209 0.770", "H 1.294 0.134 -2.034", "H 2.247 -1.033 1.842", "H 0.650 1.864 2.347", "H 2.226 2.108 0.561", "H 2.956 1.322 2.721", "H -2.571 0.049 1.441", "H 3.093 -2.398 -0.174", "H -1.924 0.021 -2.248", "H -1.079 -1.650 -3.373", "H -1.202 -1.858 -1.828", "H -1.779 3.120 0.713", "H -1.754 3.603 2.203", "H -0.971 0.515 0.722", "H -2.040 1.516 1.761"], "intermediate 1": ["N -0.313 -1.842 -0.488", "Si 1.106 -1.073 0.194", "N 1.985 -2.854 0.339", "O 2.338 -0.702 -0.875", "N 1.314 -0.810 1.892", "Si 0.887 0.604 2.789", "O -0.187 3.001 -0.208", "P 0.296 1.713 -0.954", "O 0.304 0.551 0.064", "O -0.867 1.413 -1.997", "O 1.617 1.923 -1.613", "O -3.296 0.887 -0.608", "O -2.343 2.704 1.179", "O -0.584 -0.924 -3.081", "H -1.196 -1.390 -0.253", "H -0.428 -2.849 -0.379", "H 2.026 -3.328 -0.569", "H 1.516 -3.495 0.986", "H 2.319 0.211 -1.228", "H 1.734 -1.551 2.450", "H -0.572 0.887 2.816", "H 1.575 1.836 2.329", "H 1.312 0.350 4.193", "H -2.806 2.031 0.616", "H 2.955 -2.767 0.658", "H -0.742 0.536 -2.506", "H -2.539 1.042 -1.211", "H -4.080 1.159 -1.109", "H -1.031 2.901 0.363", "H -2.119 2.238 2.000", "H -0.418 -1.389 -2.206", "H 0.239 -1.015 -3.585"], "saddle 2": ["N -0.273 -1.859 -0.497", "Si 1.159 -1.053 0.181", "N 2.074 -2.825 0.308", "O 2.360 -0.675 -0.915", "N 1.343 -0.829 1.884", "Si 0.859 0.558 2.796", "O -0.142 2.988 -0.160", "P 0.292 1.701 -0.966", "O 0.334 0.535 0.071", "O -0.835 1.390 -1.985", "O 1.636 1.930 -1.589", "O -3.306 1.040 -0.786", "O -2.383 2.701 1.164", "O -0.801 -0.875 -2.837", "H -1.139 -1.514 -0.077", "H -0.306 -2.879 -0.458", "H 2.132 -3.289 -0.604", "H 1.617 -3.484 0.947", "H 2.323 0.246 -1.253", "H 1.773 -1.570 2.435", "H -0.606 0.805 2.788", "H 1.534 1.814 2.384", "H 1.250 0.281 4.206", "H -2.841 2.083 0.537", "H 3.040 -2.719 0.633", "H -0.807 0.240 -2.496", "H -2.473 1.167 -1.299", "H -4.007 1.414 -1.341", "H -1.001 2.896 0.370", "H -2.196 2.168 1.953", "H -0.540 -1.381 -1.930", "H -0.069 -1.004 -3.463"], "intermediate 2": ["N 0.700 -2.372 0.438", "Si -0.826 -1.268 -0.026", "N -2.448 -0.211 -0.383", "O -1.707 -2.681 -0.025", "N -0.068 -0.607 -1.422", "Si 1.401 -0.879 -2.304", "O -1.165 1.868 2.128", "P -0.046 0.726 2.195", "O 0.160 0.387 3.634", "O -0.719 -0.524 1.470", "O 1.164 1.155 1.392", "O -1.629 2.603 -0.405", "O 3.043 -0.743 1.075", "O 1.027 2.679 -0.811", "H 1.572 -1.846 0.643", "H 0.478 -2.886 1.296", "H -3.136 -0.319 0.369", "H -2.923 -0.473 -1.254", "H -2.654 -2.644 -0.214", "H 0.927 -3.085 -0.262", "H 2.544 -0.067 -1.816", "H 1.793 -2.307 -2.217", "H 1.152 -0.520 -3.721", "H -0.603 0.142 -1.864", "H -2.249 0.802 -0.448", "H 1.445 3.528 -0.604", "H -2.106 3.426 -0.590", "H 1.134 2.126 0.010", "H 2.412 0.009 1.233", "H 3.382 -0.973 1.953", "H -0.684 2.752 -0.679", "H -1.372 2.199 1.208"], "saddle 3": ["N 1.568 -2.195 0.550", "Si 0.279 -0.845 0.001", "N -1.196 0.393 -0.238", "O -0.740 -2.135 -0.397", "N 1.074 -0.446 -1.520", "Si 0.598 -1.050 -3.073", "O -0.197 1.537 2.770", "P 0.539 0.162 2.464", "O 1.539 -0.120 3.529", "O -0.478 -0.949 2.142", "O 1.141 0.316 0.998", "O 1.118 2.476 -1.471", "O -3.109 -0.414 1.953", "O -0.083 3.320 0.839", "H 1.632 -2.942 -0.149", "H 2.511 -1.818 0.681", "H -0.923 1.369 -0.092", "H -1.988 0.209 0.399", "H -1.691 -2.036 -0.257", "H 1.299 -2.642 1.431", "H 0.789 -2.516 -3.251", "H -0.839 -0.748 -3.285", "H 1.403 -0.360 -4.113", "H 2.085 -0.328 -1.427", "H -1.571 0.335 -1.190", "H 0.695 2.823 -2.271", "H 0.359 3.063 -0.011", "H -0.899 3.778 0.585", "H -2.186 -0.695 2.170", "H -3.587 -1.237 1.773", "H 1.057 1.494 -1.555", "H -0.201 2.203 2.013"], "intermediate 3": ["N 1.169 -1.940 0.400", "Si -0.284 -0.714 -0.099", "N -1.715 0.593 -0.456", "O -1.386 -2.003 -0.228", "N 0.218 -0.702 -1.789", "Si -0.323 -1.695 -3.075", "O -0.226 2.076 2.281", "P 0.451 0.714 1.898", "O 1.532 0.424 2.882", "O -0.608 -0.432 1.721", "O 0.850 0.712 0.371", "O 0.862 2.953 -1.217", "O 1.678 -2.269 3.414", "O -1.060 3.765 0.523", "H 1.214 -2.207 1.395", "H 1.070 -2.804 -0.138", "H -2.336 0.219 -1.177", "H -1.354 1.482 -0.811", "H -1.857 -2.228 0.585", "H 2.086 -1.552 0.160", "H -0.057 -3.147 -2.867", "H -1.786 -1.577 -3.333", "H 0.391 -1.280 -4.312", "H 0.948 -0.035 -2.028", "H -2.300 0.808 0.357", "H -0.441 3.576 -0.228", "H 0.952 2.121 -0.695", "H -1.952 3.616 0.173", "H 1.698 -1.288 3.306", "H 2.605 -2.527 3.529", "H 0.582 2.666 -2.099", "H -0.621 2.676 1.554"], "saddle 4": ["N 1.244 -1.948 0.367", "Si -0.201 -0.688 -0.030", "N -1.742 0.525 -0.384", "O -1.167 -1.986 -0.596", "N 0.525 -0.219 -1.625", "Si -0.022 -0.795 -3.170", "O -0.741 1.721 2.484", "P 0.060 0.457 2.222", "O 0.974 0.043 3.345", "O -0.828 -0.764 1.697", "O 0.776 0.594 0.804", "O 0.619 2.493 -1.432", "O 1.507 -2.608 3.298", "O -0.150 3.467 0.653", "H 1.217 -2.744 -0.274", "H 2.170 -1.521 0.279", "H -1.589 1.513 -0.171", "H -2.544 0.233 0.178", "H -1.840 -2.287 0.029", "H 1.200 -2.328 1.327", "H 0.140 -2.257 -3.385", "H -1.459 -0.456 -3.332", "H 0.751 -0.099 -4.232", "H 1.548 -0.229 -1.581", "H -2.042 0.479 -1.361", "H 0.114 2.883 -2.165", "H 0.220 2.939 -0.397", "H -0.932 4.016 0.483", "H 0.761 -3.057 3.721", "H 1.306 -1.639 3.386", "H 0.533 1.470 -1.520", "H -0.409 2.793 1.382"], "intermediate 4": ["N 1.227 -1.931 0.361", "Si -0.180 -0.631 0.096", "N -1.599 0.664 -0.302", "O -1.118 -1.897 -0.548", "N 0.627 -0.152 -1.600", "Si 0.019 -0.968 -3.095", "O -0.555 1.693 2.738", "P 0.202 0.453 2.338", "O 1.185 -0.069 3.352", "O -0.756 -0.719 1.788", "O 0.840 0.625 0.870", "O 0.546 2.723 -1.743", "O 1.494 -2.751 3.199", "O -0.670 3.420 0.669", "H 1.175 -2.707 -0.305", "H 2.168 -1.531 0.288", "H -1.337 1.638 -0.092", "H -2.416 0.460 0.281", "H -2.079 -1.827 -0.478", "H 1.182 -2.352 1.307", "H 0.343 -2.402 -3.013", "H -1.426 -0.695 -3.199", "H 0.739 -0.340 -4.226", "H 1.644 -0.291 -1.540", "H -1.935 0.650 -1.270", "H -0.002 3.083 -2.456", "H 0.125 3.043 -0.912", "H -1.445 3.994 0.760", "H 0.714 -3.156 3.603", "H 1.380 -1.774 3.344", "H 0.553 0.888 -1.706", "H -0.644 2.858 1.491"], "saddle 5": ["N -1.234 1.853 -1.365", "Si -0.778 0.572 -0.104", "N -2.560 -0.037 0.094", "O -0.899 1.324 1.361", "N -0.656 -1.696 1.976", "Si -0.980 -3.323 1.478", "O 1.986 -1.627 -0.517", "P 1.179 -0.557 -1.179", "O 1.553 -0.180 -2.579", "O -0.431 -0.816 -1.049", "O 0.983 0.738 -0.225", "O 2.437 -1.296 2.144", "O 2.275 3.152 -0.592", "O 0.999 2.476 -3.019", "H -1.590 2.711 -0.925", "H -1.967 1.539 -2.013", "H -3.208 0.689 0.420", "H -2.954 -0.445 -0.761", "H -0.065 1.644 1.735", "H -0.422 2.140 -1.969", "H -0.900 -4.344 2.562", "H -0.007 -3.694 0.427", "H -2.360 -3.378 0.929", "H -1.203 -1.334 2.759", "H -2.567 -0.777 0.806", "H 2.771 -2.137 2.488", "H 2.315 -1.448 1.174", "H 1.260 1.523 -2.993", "H 3.237 3.052 -0.536", "H 1.911 2.268 -0.357", "H 0.331 -1.470 2.137", "H 1.545 2.877 -2.308"], "the products' complex": ["N 1.059 -0.197 -2.978", "Si 1.678 0.393 -1.199", "N 2.322 0.917 0.541", "O 2.043 1.896 -1.777", "N -1.800 -2.170 1.748", "Si -2.913 -2.052 3.091", "O -1.507 2.026 -0.883", "P -1.102 0.891 0.015", "O -0.761 1.226 1.443", "O -2.243 -0.214 -0.044", "O 0.144 0.116 -0.631", "O -0.234 2.477 -3.198", "O 0.800 -0.672 2.566", "O 2.773 -0.847 -1.129", "H 1.811 -0.253 -3.674", "H 0.368 0.465 -3.354", "H 1.913 1.807 0.841", "H 2.084 0.230 1.274", "H 1.408 2.255 -2.439", "H 0.606 -1.116 -2.952", "H -2.815 -0.674 3.626", "H -2.636 -3.012 4.193", "H -4.278 -2.307 2.572", "H -0.827 -1.948 1.994", "H 3.338 1.042 0.552", "H -0.482 3.321 -3.603", "H -0.785 2.388 -2.374", "H 2.836 -1.475 -1.862", "H 0.187 0.046 2.257", "H 0.923 -0.515 3.514", "H -1.808 -3.062 1.248", "H -2.102 -0.978 0.623"], "saddle 6": ["N -1.411 -2.180 1.205", "Si -0.350 -1.050 0.494", "N 1.141 -2.354 0.779", "O 0.121 -1.071 -1.115", "N 0.565 0.158 1.481", "Si -0.355 1.367 2.408", "O -3.114 2.045 -0.463", "P -2.419 0.802 -0.906", "O -1.639 0.142 0.288", "O -3.593 -0.254 -1.277", "O -1.471 0.892 -2.091", "O 0.440 2.747 -1.701", "O 2.756 -0.588 -1.676", "O 2.054 1.445 -0.117", "H -2.396 -1.971 1.335", "H -1.150 -3.089 1.573", "H 0.986 -3.203 0.226", "H 1.246 -2.655 1.753", "H -0.359 -0.402 -1.664", "H 1.273 -0.267 2.089", "H -1.560 0.798 3.046", "H -0.692 2.517 1.547", "H 0.571 1.827 3.474", "H 1.810 -0.870 -1.625", "H 2.052 -1.988 0.484", "H -3.264 -1.085 -1.658", "H 0.846 2.974 -2.551", "H -0.273 2.083 -1.910", "H 2.911 -0.362 -2.606", "H 2.468 0.752 -0.713", "H 1.352 0.851 0.620", "H 1.453 1.988 -0.731"], "intermediate 5": ["N 1.135 1.589 2.055", "Si 0.169 0.359 1.384", "N 1.753 -0.681 0.932", "O -0.517 -0.898 2.229", "N -1.461 1.399 1.764", "Si -3.040 0.533 1.662", "O -1.131 0.734 -2.527", "P -0.438 1.426 -1.384", "O 1.060 1.812 -1.788", "O -1.076 2.655 -0.806", "O -0.254 0.329 -0.239", "O 1.117 -2.408 -1.333", "O 2.465 -0.323 -2.514", "O -1.380 -1.923 -2.261", "H 0.773 2.445 2.462", "H 2.149 1.555 2.088", "H 2.439 -0.108 0.429", "H 2.242 -1.079 1.740", "H 3.357 -0.301 -2.137", "H -1.448 2.159 1.056", "H -4.079 1.559 1.421", "H -2.989 -0.414 0.536", "H -3.277 -0.136 2.955", "H -1.388 1.859 2.680", "H 1.521 -1.455 0.285", "H -1.547 -2.290 -3.141", "H 0.191 -2.312 -1.685", "H -0.060 -1.750 2.276", "H 1.397 -3.307 -1.559", "H 2.029 -1.111 -2.102", "H 1.607 1.022 -2.082", "H -1.318 -0.937 -2.395"], "saddle 7": ["N -1.146 0.014 2.466", "Si -0.845 0.386 0.861", "N -0.284 2.142 1.015", "O -2.136 0.467 -0.102", "N -1.435 -2.465 0.634", "Si -0.618 -3.482 1.771", "O 0.788 -2.175 -1.462", "P 1.139 -0.745 -1.230", "O 2.692 -0.636 -0.919", "O 0.750 0.250 -2.304", "O 0.491 -0.242 0.158", "O 0.990 2.761 -1.430", "O -1.886 0.419 -2.736", "O 3.420 1.877 -0.488", "H -0.889 0.633 3.230", "H -1.577 -0.849 2.778", "H -1.044 2.777 1.289", "H 0.463 2.261 1.713", "H -2.073 0.422 -1.102", "H -1.004 -2.432 -0.293", "H -1.271 -3.307 3.094", "H 0.797 -3.051 1.850", "H -0.633 -4.939 1.453", "H -2.445 -2.576 0.543", "H 0.108 2.495 0.110", "H 0.862 1.889 -1.894", "H 0.798 3.457 -2.074", "H 2.611 2.354 -0.791", "H -0.897 0.319 -2.717", "H -2.221 -0.397 -3.138", "H 3.006 0.305 -0.743", "H 3.489 2.070 0.460"], "saddle 8": ["N 1.368 -2.061 0.612", "Si -0.336 -1.165 0.346", "N -2.075 -0.326 0.102", "O -1.166 -2.594 0.368", "N 0.228 -0.512 -1.248", "Si -0.473 -1.094 -2.800", "O -0.959 2.024 2.268", "P 0.336 1.223 2.256", "O 0.938 0.970 3.614", "O -0.057 -0.265 1.680", "O 1.346 1.782 1.233", "O 0.309 2.001 -1.109", "O 3.248 0.101 0.421", "O -2.029 2.693 -0.026", "H 1.400 -2.516 1.531", "H 1.589 -2.786 -0.080", "H -2.663 -0.768 -0.610", "H -2.059 0.682 -0.108", "H -0.691 -3.426 0.503", "H 2.153 -1.375 0.599", "H 0.182 -0.317 -3.872", "H -0.197 -2.539 -2.940", "H -1.925 -0.835 -2.754", "H 1.247 -0.631 -1.330", "H -2.595 -0.412 0.982", "H -0.593 2.363 -0.892", "H 0.787 2.035 -0.205", "H -1.651 2.543 0.897", "H 2.597 0.774 0.769", "H 3.990 0.116 1.044", "H 0.190 0.744 -1.223", "H -2.441 3.569 -0.029"], "intermediate 6": ["N 1.810 0.035 -0.138", "Si 0.368 1.070 -0.656", "N 0.485 2.021 1.030", "O 0.730 2.401 -1.550", "N 0.208 0.074 -2.295", "Si -1.354 0.334 -3.184", "O -1.436 -1.713 0.836", "P -1.915 -0.263 0.959", "O -1.418 0.401 2.244", "O -1.128 0.534 -0.257", "O -3.378 -0.062 0.667", "O 0.479 -0.393 3.935", "O -0.191 -2.570 -1.381", "O 1.118 -1.885 1.682", "H 2.566 0.589 0.284", "H 1.550 -0.704 0.596", "H -0.050 1.475 1.741", "H 0.005 2.926 0.973", "H 0.894 3.251 -1.118", "H 2.247 -0.486 -0.907", "H -1.827 1.707 -2.935", "H -1.051 0.138 -4.619", "H -2.306 -0.682 -2.704", "H 0.223 -0.946 -2.050", "H 1.424 2.219 1.394", "H 0.087 -0.904 4.659", "H -0.286 -0.125 3.354", "H 1.068 -1.444 2.561", "H -0.694 -2.288 -0.567", "H 0.599 -3.017 -1.042", "H 1.009 0.239 -2.918", "H 0.162 -1.932 1.408"], "saddle 9": ["N 1.774 0.053 -0.066", "Si 0.406 1.070 -0.615", "N 0.484 2.082 1.053", "O 0.694 2.406 -1.543", "N 0.238 0.054 -2.258", "Si -1.318 0.304 -3.154", "O -1.376 -1.688 0.841", "P -1.899 -0.244 0.957", "O -1.441 0.412 2.261", "O -1.124 0.578 -0.234", "O -3.365 -0.102 0.651", "O 0.567 -0.420 3.778", "O -0.259 -2.634 -1.429", "O 1.092 -1.764 1.545", "H 2.501 0.572 0.437", "H 1.433 -0.895 0.785", "H -0.041 1.546 1.773", "H -0.012 2.977 0.971", "H 0.840 3.265 -1.121", "H 2.256 -0.448 -0.817", "H -1.783 1.687 -2.953", "H -1.020 0.064 -4.584", "H -2.284 -0.687 -2.652", "H 0.257 -0.963 -2.015", "H 1.417 2.302 1.416", "H 0.246 -0.958 4.517", "H -0.250 -0.124 3.282", "H 1.064 -1.344 2.453", "H -0.732 -2.325 -0.611", "H 0.497 -3.142 -1.101", "H 1.041 0.220 -2.876", "H 0.097 -1.851 1.308"], "saddle 10": ["N -1.340 -2.138 2.441", "Si -0.732 -1.220 0.928", "N 0.195 0.089 1.833", "O -1.972 -0.662 0.177", "N 0.342 -2.346 0.264", "Si 0.821 -2.657 -1.382", "O 1.077 2.620 -2.315", "P 1.196 1.773 -0.960", "O 2.582 1.983 -0.418", "O 0.185 2.506 0.073", "O 0.716 0.369 -1.166", "O -2.266 1.769 -0.665", "O 2.991 0.033 1.448", "O -1.431 2.363 -3.208", "H -1.961 -1.563 3.026", "H -1.892 -2.961 2.161", "H 0.028 1.016 1.403", "H 1.238 -0.041 1.792", "H -2.198 0.810 -0.336", "H -0.594 -2.488 3.059", "H -0.207 -2.144 -2.309", "H 0.911 -4.134 -1.534", "H 2.154 -2.108 -1.727", "H 0.832 -2.931 0.946", "H -0.059 0.182 2.824", "H -1.840 2.102 -2.346", "H -3.070 2.144 -0.276", "H -1.553 1.597 -3.790", "H 2.947 0.766 0.780", "H 3.504 0.392 2.187", "H -0.774 2.348 -0.170", "H 0.172 2.529 -2.736"]}, "run_times": ["search by a learned potential (OrbMol-v2) plus a model of solvation (32 atoms): 1,120 s on 32 vCPUs (AMD EPYC).", "convergence of saddles, with the descents to their ends, by B3LYP-D4 in C-PCM water, in PySCF, 16 runs (32 atoms): 552 to 1,774 s each on 16 vCPUs (AMD EPYC, Intel Xeon).", "relaxation of the lowest candidates by B3LYP-D4 in C-PCM water, in PySCF, 10 runs (32 atoms): 63 to 693 s each on 16 vCPUs (AMD EPYC, Intel Xeon).", "vibrations by B3LYP-D4 in C-PCM water, in PySCF, 18 runs (32 atoms): 753 to 1,436 s each on 32 vCPUs (AMD EPYC, Intel Xeon).", "def2-TZVPD single points in PySCF, in four functionals in SMD water, and in ωB97M-V also in C-PCM and a vacuum, 21 runs (32 atoms): 697 to 1,192 s each on 8 vCPUs (AMD EPYC, Intel Xeon).", "search by a learned potential (OrbMol-v2) plus a model of solvation, 6 runs (15 to 17 atoms): 66 to 428 s each on 16 vCPUs (AMD EPYC, Intel Xeon).", "relaxation of the lowest candidates by B3LYP-D4 in C-PCM water, in PySCF, 5 runs (7 to 17 atoms): 19 to 276 s each on 4 vCPUs (AMD EPYC, Intel Xeon).", "vibrations by B3LYP-D4 in C-PCM water, in PySCF, 6 runs (15 to 17 atoms): 123 to 213 s each on 16 vCPUs (AMD EPYC).", "def2-TZVPD single points in PySCF, in four functionals in SMD water, and in ωB97M-V also in C-PCM and a vacuum, 8 runs (7 to 17 atoms): 45 to 295 s each on 4 vCPUs (AMD EPYC, Intel Xeon).", "search by a learned potential (OrbMol-v2) plus a model of solvation, 2 runs (7 to 8 atoms): 22 to 161 s each on 4 vCPUs (AMD EPYC).", "vibrations by B3LYP-D4 in C-PCM water, in PySCF, 2 runs (7 to 8 atoms): 32 to 79 s each on 4 vCPUs (AMD EPYC).", "relaxation of the lowest candidates by B3LYP-D4 in C-PCM water, in PySCF, 3 runs (16 atoms): 153 to 210 s each on 8 vCPUs (AMD EPYC, Intel Xeon)."]}